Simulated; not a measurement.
{"material": "amorphous SiO₂/largely crystalline HfO₂ with an oxide layer of 75% Na and 25% Ti", "family": "dipole layers between amorphous silica and largely crystalline hafnia", "design": {"dopant": "Ti", "codopant": "Na", "share": 75}, "added_cations_1e14_per_cm2": {"Na": 5.44, "Ti": 1.81}, "method": "Learned potentials made this structure. NEP89 quenched the two films, and PET-MAD relaxed them, and then, with every mass set to 25 u, melted the middle of the stack at 5000 K, held it at 3200 K for 4.5 ps, cooled it to 1400 K in 9 ps and then to 100 K, and relaxed it. r²SCAN at 500 eV (PAW, Γ point, dipole correction) then relaxed it for up to 12 steps, towards 0.12 eV/Å. Atoms tagged 0 stayed where the potentials put them, and those tagged 2 moved as one body. The undoped stacks' and crystalline oxides' values were calculated beforehand in the DFT code, with the same PAW files. A threshold shift is the vacuum step of a blank, which is the same stack with a layer of HfO₂, less this stack's.", "check_against_measurements": "This method missed its check: for six elements, differences between mean shifts were 0.32 V off, where 0.25 was allowed and predicting no change gives 0.44. That supports a large change's direction, and not its size. The other quantities are unchecked. No measured shift was compared for Na. Measured with Ti alone, in other stacks: about +0.25 V for 1 nm of its oxide (Maeng et al., Applied Physics Letters 96, 082905, 2010).", "limits": "There is no silicon channel, gate metal or fixed charge, and the layer was put at the interface by hand. The potentials have no explicit long-range electrostatics. PET-MAD's energies favour large dipoles more than r²SCAN's do, so it probably exaggerates differences between layers. The slab's free faces can set its gap. The melt's height is fixed by an assumed volume for each oxide, which the added thickness mostly repeats.", "note": "This is one small glass. Its step scatters from glass to glass by 0.6 to 1.2 V, depending on the layer, so only the mean of many is a prediction. A state's shares are as the DFT code divides it among the atoms, and another division would give other shares.", "zero_of_the_shifts": "The blank only adds HfO₂ to HfO₂, which should shift nothing, yet its vacuum step lies 0.26 ± 0.05 V from that of the stack with no layer, for an unknown cause. So the zero of these shifts is unsure by about that much, and those from the blank were mostly more negative than the measured ones.", "threshold_shift_of_all_cells_V": {"mean": -1.309, "standard_error": 0.075, "cells": 128, "mean_from_the_stack_with_no_layer": -1.045}, "r2SCAN": {"vacuum_step_hafnia_less_silica_eV": -1.344, "slab_gap_eV": 2.541, "highest_filled_state_shares": {"O": 0.94, "Si": 0.06, "Hf": 0.0, "Ti": 0.0, "Na": 0.0}, "lowest_empty_state_shares": {"O": 0.2, "Si": 0.0, "Hf": 0.04, "Ti": 0.75, "Na": 0.0}, "threshold_shift_V": -0.58, "largest_force_left_eV_per_angstrom": 0.058, "dopants": {"Na": {"effective_coordination_number": 4.65, "oxygen_bond_angstrom": 2.458, "share_of_its_oxygens_on_Si": 0.59, "share_of_its_oxygens_on_Hf": 0.5}, "Ti": {"effective_coordination_number": 4.46, "oxygen_bond_angstrom": 1.888, "share_of_its_oxygens_on_Si": 0.3, "share_of_its_oxygens_on_Hf": 0.7}}, "Si_O_Si_bridges": 44, "oxygens_on_one_Si": 8, "O_O_bonds": 0}, "structure_from_the_learned_potentials": {"cell_angstrom": [10.5, 10.5, 28.0], "elements": "O O O O O Si O Si O O O O Si O Si O Si O Si O O O O Si O Si Si Si O Si O O O Si O Si Si O Si Si O O Si O O Si O Si O O O O O O O Si Si O O O O Si O O O O O O Si O O Si O O O O Hf O Hf Hf Hf Hf O O O O O O O Hf O O O O O O Hf O Hf Hf O O O O O O Hf O O O O Hf O Hf O O O Hf O Hf O O O O Hf O O O O O Hf Hf Hf O O Hf Hf O O Hf O Hf Hf Hf Ti O O Na Na Ti Na Na O Na O O Na O O", "tags": "111010001010100110011111111010010001111111010010001100111010000001000010112111222221212221211121221211112122112121212222221122122212111112112112111111111111111", "positions_angstrom": [[3.895, 1.911, 10.136], [2.768, 7.796, 9.852], [6.146, 5.302, 11.458], [7.817, 4.798, 7.916], [0.839, 4.072, 11.834], [1.522, 1.25, 6.165], [5.402, 3.393, 7.659], [4.64, 0.647, 6.296], [5.167, 9.254, 13.928], [2.52, 8.545, 5.345], [4.241, 4.687, 9.689], [1.077, 5.396, 6.646], [4.436, 0.579, 9.358], [9.558, 6.74, 7.877], [8.636, 4.002, 6.76], [9.67, 1.076, 9.571], [2.21, 6.666, 10.83], [3.071, 0.876, 6.051], [10.462, 2.067, 8.519], [5.331, 1.353, 12.275], [1.06, 7.316, 11.73], [7.67, 6.715, 9.863], [6.771, 2.458, 10.237], [0.514, 4.404, 10.276], [10.37, 1.693, 12.171], [0.884, 8.828, 12.414], [6.567, 1.151, 11.014], [1.106, 8.886, 6.063], [9.566, 4.988, 9.889], [4.436, 5.568, 5.664], [0.708, 10.421, 5.602], [0.794, 3.029, 9.526], [4.964, 9.688, 5.663], [10.241, 6.297, 6.458], [1.336, 2.779, 5.56], [6.166, 8.038, 13.844], [4.594, 5.013, 11.215], [7.998, 0.491, 11.63], [4.03, 2.207, 11.728], [9.602, 0.635, 11.169], [3.55, 6.21, 11.678], [1.617, 5.517, 9.885], [2.011, 4.146, 6.192], [10.412, 9.736, 11.417], [1.316, 8.785, 7.689], [4.153, 4.334, 8.144], [2.566, 1.884, 12.422], [5.995, 3.208, 6.135], [0.04, 7.7, 5.68], [4.352, 5.691, 7.285], [8.495, 6.358, 12.39], [10.466, 8.408, 13.708], [7.597, 3.036, 6.029], [9.241, 5.176, 5.79], [3.087, 10.171, 9.302], [1.099, 2.665, 12.631], [7.196, 6.536, 11.426], [9.753, 3.099, 7.501], [6.284, 7.681, 12.19], [5.626, 4.54, 5.27], [3.855, 8.33, 7.584], [4.02, 8.399, 5.954], [4.667, 7.1, 5.218], [5.421, 1.825, 5.531], [1.115, 1.322, 7.71], [5.652, 10.433, 10.255], [2.792, 3.655, 7.545], [5.012, 0.698, 7.881], [2.661, 8.774, 8.606], [3.067, 4.83, 5.15], [4.216, 3.758, 12.155], [8.626, 5.834, 8.846], [9.406, 6.016, 15.186], [5.542, 8.128, 18.62], [2.138, 1.958, 22.848], [3.597, 7.747, 16.961], [3.805, 9.222, 18.626], [5.628, 0.176, 19.082], [7.388, 8.356, 22.422], [2.136, 5.77, 21.326], [0.387, 8.357, 22.424], [0.388, 3.105, 22.424], [7.388, 6.883, 21.034], [5.663, 5.178, 19.248], [0.387, 9.607, 20.839], [9.317, 3.041, 18.788], [0.388, 1.634, 21.034], [5.638, 7.211, 22.848], [0.388, 4.357, 20.841], [5.617, 6.816, 16.941], [9.135, 9.65, 22.795], [9.238, 2.99, 15.938], [0.364, 0.578, 17.323], [1.928, 5.894, 15.676], [9.136, 1.958, 22.847], [7.438, 8.007, 17.026], [3.888, 8.356, 22.425], [7.386, 1.633, 21.033], [0.229, 4.32, 15.564], [5.637, 5.769, 21.326], [6.975, 2.667, 17.759], [4.076, 2.615, 17.673], [7.728, 8.381, 14.225], [7.441, 0.239, 17.023], [2.137, 7.209, 22.85], [0.363, 7.974, 17.048], [5.636, 0.52, 21.323], [9.137, 7.209, 22.849], [2.142, 2.964, 19.252], [9.034, 0.29, 19.151], [3.885, 4.355, 20.842], [0.347, 9.425, 18.669], [7.387, 9.606, 20.838], [9.07, 6.842, 17.448], [3.885, 9.606, 20.84], [5.532, 1.892, 15.289], [2.135, 9.651, 22.798], [2.136, 0.52, 21.324], [0.388, 6.884, 21.035], [9.137, 0.521, 21.322], [5.637, 1.96, 22.848], [5.636, 4.401, 22.8], [0.134, 5.435, 17.336], [9.127, 8.286, 18.897], [7.387, 3.105, 22.424], [3.887, 1.633, 21.035], [2.034, 8.267, 18.874], [3.887, 6.882, 21.038], [7.385, 4.356, 20.841], [2.134, 4.4, 22.801], [7.498, 4.298, 18.766], [9.137, 5.77, 21.325], [5.563, 1.316, 17.099], [2.213, 5.577, 18.898], [7.368, 5.495, 17.161], [2.244, 1.575, 17.76], [3.858, 4.325, 18.691], [9.137, 4.399, 22.797], [2.132, 0.235, 19.235], [8.976, 1.584, 17.43], [5.638, 9.651, 22.797], [0.525, 4.12, 18.792], [7.32, 9.38, 18.619], [3.887, 3.105, 22.425], [9.106, 7.256, 13.875], [3.697, 0.141, 17.108], [5.667, 6.854, 14.879], [3.181, 7.69, 14.46], [7.098, 3.814, 15.456], [1.906, 6.836, 17.232], [3.65, 3.982, 15.185], [3.636, 0.304, 14.108], [1.259, 3.211, 16.948], [4.342, 8.986, 11.663], [4.443, 5.187, 16.981], [2.311, 9.348, 12.848], [6.808, 0.42, 14.021], [9.072, 5.609, 19.209], [1.127, 3.165, 14.163]]}, "structure_after_r2SCAN": {"cell_angstrom": [10.5, 10.5, 28.0], "elements": "O O O O O Si O Si O O O O Si O Si O Si O Si O O O O Si O Si Si Si O Si O O O Si O Si Si O Si Si O O Si O O Si O Si O O O O O O O Si Si O O O O Si O O O O O O Si O O Si O O O O Hf O Hf Hf Hf Hf O O O O O O O Hf O O O O O O Hf O Hf Hf O O O O O O Hf O O O O Hf O Hf O O O Hf O Hf O O O O Hf O O O O O Hf Hf Hf O O Hf Hf O O Hf O Hf Hf Hf Ti O O Na Na Ti Na Na O Na O O Na O O", "tags": "111010001010100110011111111010010001111111010010001100111010000001000010112111222221212221211121221211112122112121212222221122122212111112112112111111111111111", "positions_angstrom": [[3.873, 1.918, 10.122], [2.735, 7.797, 9.856], [6.084, 5.287, 11.394], [7.817, 4.798, 7.916], [0.801, 4.047, 11.824], [1.522, 1.25, 6.165], [5.402, 3.393, 7.659], [4.64, 0.647, 6.296], [4.954, 9.188, 13.828], [2.52, 8.545, 5.345], [4.173, 4.674, 9.688], [1.077, 5.396, 6.646], [4.421, 0.589, 9.348], [9.558, 6.74, 7.877], [8.636, 4.002, 6.76], [9.629, 1.056, 9.506], [2.15, 6.656, 10.809], [3.071, 0.876, 6.051], [10.462, 2.067, 8.519], [5.314, 1.344, 12.244], [0.969, 7.273, 11.692], [7.607, 6.726, 9.786], [6.745, 2.472, 10.238], [0.483, 4.399, 10.27], [10.334, 1.631, 12.067], [0.734, 8.782, 12.36], [6.538, 1.152, 10.99], [1.106, 8.886, 6.063], [9.534, 4.988, 9.907], [4.436, 5.568, 5.664], [0.708, 10.421, 5.602], [0.778, 3.019, 9.533], [4.964, 9.688, 5.663], [10.241, 6.297, 6.458], [1.336, 2.779, 5.56], [5.931, 7.955, 13.732], [4.526, 5.001, 11.21], [7.954, 0.459, 11.572], [4.008, 2.191, 11.721], [9.539, 0.585, 11.087], [3.464, 6.178, 11.681], [1.578, 5.507, 9.853], [2.011, 4.146, 6.192], [10.306, 9.664, 11.312], [1.316, 8.785, 7.689], [4.153, 4.334, 8.144], [2.527, 1.869, 12.38], [5.995, 3.208, 6.135], [0.04, 7.7, 5.68], [4.352, 5.691, 7.285], [8.384, 6.397, 12.279], [10.283, 8.388, 13.636], [7.597, 3.036, 6.029], [9.241, 5.176, 5.79], [3.081, 10.169, 9.304], [1.036, 2.6, 12.56], [7.082, 6.559, 11.329], [9.753, 3.099, 7.501], [6.122, 7.676, 12.067], [5.626, 4.54, 5.27], [3.855, 8.33, 7.584], [4.02, 8.399, 5.954], [4.667, 7.1, 5.218], [5.421, 1.825, 5.531], [1.115, 1.322, 7.71], [5.629, 10.435, 10.235], [2.792, 3.655, 7.545], [5.012, 0.698, 7.881], [2.661, 8.774, 8.606], [3.067, 4.83, 5.15], [4.176, 3.743, 12.158], [8.626, 5.834, 8.846], [9.048, 5.875, 15.019], [5.114, 7.934, 18.405], [1.696, 1.74, 22.604], [3.192, 7.552, 16.746], [3.372, 9.024, 18.378], [5.193, -0.029, 18.84], [6.946, 8.137, 22.177], [1.694, 5.551, 21.082], [-0.055, 8.139, 22.18], [-0.054, 2.887, 22.179], [6.946, 6.664, 20.789], [5.23, 5.004, 18.991], [-0.055, 9.389, 20.595], [8.885, 2.852, 18.524], [-0.054, 1.416, 20.79], [5.197, 6.992, 22.603], [-0.054, 4.139, 20.597], [5.209, 6.613, 16.755], [8.693, 9.432, 22.55], [8.837, 2.793, 15.665], [-0.069, 0.393, 17.096], [1.518, 5.738, 15.451], [8.694, 1.74, 22.603], [7.01, 7.804, 16.829], [3.446, 8.137, 22.18], [6.944, 1.415, 20.789], [-0.172, 4.141, 15.365], [5.195, 5.551, 21.081], [6.564, 2.459, 17.524], [3.67, 2.395, 17.525], [7.49, 8.291, 14.152], [7.019, 0.04, 16.756], [1.695, 6.991, 22.606], [-0.082, 7.793, 16.806], [5.194, 0.302, 21.079], [8.695, 6.99, 22.605], [1.697, 2.747, 19.04], [8.586, 0.096, 18.9], [3.443, 4.137, 20.598], [-0.085, 9.23, 18.418], [6.945, 9.388, 20.593], [8.641, 6.637, 17.229], [3.443, 9.387, 20.596], [5.072, 1.738, 15.102], [1.693, 9.432, 22.554], [1.695, 0.302, 21.08], [-0.054, 6.665, 20.79], [8.695, 0.303, 21.078], [5.195, 1.742, 22.604], [5.195, 4.183, 22.556], [-0.273, 5.25, 17.12], [8.705, 8.09, 18.673], [6.945, 2.887, 22.18], [3.446, 1.415, 20.79], [1.595, 8.064, 18.622], [3.445, 6.664, 20.793], [6.943, 4.138, 20.596], [1.692, 4.182, 22.556], [7.067, 4.094, 18.522], [8.696, 5.552, 21.08], [5.135, 1.121, 16.894], [1.781, 5.374, 18.673], [6.952, 5.28, 16.914], [1.822, 1.384, 17.538], [3.427, 4.137, 18.445], [8.695, 4.181, 22.553], [1.706, 0.021, 18.986], [8.551, 1.388, 17.181], [5.196, 9.433, 22.553], [0.1, 3.914, 18.567], [6.901, 9.188, 18.384], [3.445, 2.887, 22.181], [8.911, 7.228, 13.804], [3.272, -0.054, 16.852], [5.354, 6.743, 14.686], [2.917, 7.601, 14.326], [6.645, 3.612, 15.223], [1.467, 6.653, 17.01], [3.193, 3.918, 14.888], [3.394, 0.234, 14.119], [0.828, 3.031, 16.756], [4.178, 9.053, 11.612], [4.022, 4.975, 16.733], [2.147, 9.327, 12.803], [6.584, 0.301, 14.02], [8.632, 5.401, 18.969], [0.973, 3.028, 14.104]]}, "run_times": ["melt and quench of 2 cells with the learned potential PET-MAD, 64 runs (159 atoms): 2,550 to 6,234 s each on 4 vCPUs (AMD EPYC, Intel Xeon).", "r²SCAN relaxation, 128 runs (159 atoms): 99 to 938 s each on 16 vCPUs (AMD EPYC, Intel Xeon).", "HSE06 single point, 4 runs (159 atoms): 542 to 815 s each on 16 vCPUs (AMD EPYC, Intel Xeon)."]}